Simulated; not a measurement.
{"formula": "C15H13FN2S", "space_group": "P-1", "property": "Bader charges", "method": {"name": "r²SCAN+rVV10, with Bader's analysis of the density", "program": "our DFT code", "known_error": "In our tests on over 100 crystals, our DFT code's and VASP's mean charges of an element differed by 0.01 e in the median, and by about 0.3 e at most, in perchlorates, where our DFT code's match a calculation with all the electrons."}, "notes": ["Sites are numbered by element in the order of the structure's list, and are given only where an element's atoms differ by 0.05 e or more.", "A Bader charge is not an oxidation state: in a salt it's usually smaller, and in an alloy it also counts how the atoms share the space.", "Our own script averages the atoms' charges, and gives any maximum of the density on a bond between two like atoms of a non-metal or metalloid to those atoms.", "The remaining notes are on the crystal's structure and ground state.", "In a crystal of molecules, the gap in r²SCAN+rVV10 was typically 35 to 45% narrower than by G₀W₀ in our tests."], "caution": "The crystal's structure or ground state is in some doubt; see the notes after the results.", "structure": {"cell": {"a": 8.081, "b": 8.894, "c": 9.632, "alpha": 111.24, "beta": 103.06, "gamma": 95.91}, "sites": [["C", "2i", 0.0016, 0.1363, 0.1991], ["C", "2i", 0.0445, 0.7366, 0.9845], ["C", "2i", 0.064, 0.7528, 0.3929], ["C", "2i", 0.0805, 0.6052, 0.4068], ["C", "2i", 0.1112, 0.8366, 0.9156], ["C", "2i", 0.128, 0.3323, 0.0605], ["C", "2i", 0.1792, 0.2031, 0.2426], ["C", "2i", 0.1956, 0.8917, 0.4659], ["C", "2i", 0.236, 0.5967, 0.4987], ["C", "2i", 0.2997, 0.9139, 0.9686], ["C", "2i", 0.3505, 0.8801, 0.5555], ["C", "2i", 0.3731, 0.7334, 0.5729], ["C", "2i", 0.4174, 0.3505, 0.236], ["C", "2i", 0.4572, 0.2722, 0.3376], ["C", "2i", 0.4831, 0.3329, 0.7469], ["H", "2i", -0.0259, 0.4995, 0.3456], ["H", "2i", 0.0427, 0.9417, 0.7469], ["H", "2i", 0.1303, 0.7167, 0.0775], ["H", "2i", 0.1867, 0.4062, 0.0096], ["H", "2i", 0.1804, 1.0045, 0.4502], ["H", "2i", 0.2523, 0.4817, 0.5096], ["H", "2i", 0.3194, 1.029, 0.9524], ["H", "2i", 0.3565, 0.9395, 0.091], ["H", "2i", 0.3714, 0.8329, 0.9013], ["H", "2i", 0.3799, 0.6704, 0.2399], ["H", "2i", 0.4333, 0.2694, 0.8115], ["H", "2i", 0.4097, 0.2758, 0.6247], ["H", "2i", 0.4577, 0.9854, 0.6113], ["N", "2i", 0.2376, 0.3024, 0.1731], ["N", "2i", 0.3115, 0.1836, 0.3414], ["S", "2i", 0.4552, 0.5437, 0.8345], ["F", "2i", 0.0869, 0.2385, 0.697]], "relaxed_in": "r²SCAN+rVV10", "starting_structure": "a measured one from the Crystallography Open Database"}, "values": {"mean_charges_e": {"C": 0.15, "H": 0.07, "N": -1.3, "S": 0.14, "F": -0.7}, "charges_of_unlike_sites_e": {"C1": 0.0, "C2": 0.01, "C3": 0.44, "C4": 0.0, "C5": 0.02, "C6": 0.4, "C7": 0.94, "C8": 0.0, "C9": -0.02, "C10": -0.01, "C11": -0.03, "C12": 0.01, "C13": 0.17, "C14": 0.5, "C15": -0.14, "H1": 0.09, "H2": 0.08, "H3": 0.06, "H4": 0.11, "H5": 0.12, "H6": 0.07, "H7": 0.02, "H8": 0.03, "H9": 0.04, "H10": 0.04, "H11": 0.06, "H12": 0.09, "H13": 0.07, "N1": -1.36, "N2": -1.25}, "mean_basin_volumes_Å3": {"C": 10.2, "H": 6.5, "N": 13.1, "S": 25.3, "F": 16.5}}, "ground_state": {"method": "r²SCAN+rVV10", "program": "our DFT code", "energy_above_hull_meV_per_atom": 220, "magnetic_order": "none"}, "notes_on_the_results": {"notes": ["The remaining notes are on the crystal's structure and ground state.", "Its volume ends 9% smaller and its cell's a ends 7% shorter than in the measured structure from which it began. The calculation leaves out thermal and zero-point expansion."]}, "run_times": {"this_property": ["Our DFT code, r²SCAN+rVV10 single point with Bader charges (64 atoms, 80 k-points): 43 s on 16 vCPUs (Intel Xeon)."]}}